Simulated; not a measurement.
{"formula": "K2TiBr2Cl4", "space_group": "I4/mmm", "property": "relaxed structure and formation energy", "method": {"name": "r²SCAN+rVV10", "program": "dft"}, "notes": ["A learned potential took the relaxation's first steps, and DFT finished it. No distortion of lower symmetry was looked for, except any that an order of spins or orbitals brings, so the crystal may be unstable against one.", "The hull is built from a list of measured and predicted phases of these elements, in the same method. Most of those were relaxed by a learned potential and then loosely by DFT, which in a few left the potential's cell as it was.", "In our tests the cohesive energies of 22 transition metals missed by 0.4 eV per atom on average, and a compound carries its elements' errors in proportion.", "The formation energy is relative to bcc K, ω-Ti (lower in r²SCAN+rVV10 than its usual form), solid Br₂ and Cl₂ molecules.", "Our list of phases has no other structure of this formula, so none was compared.", "The gap of a halide in r²SCAN+rVV10 is typically 25 to 35% too narrow, by our tests."], "values": {"formation_energy_eV_per_atom": -1.986, "energy_above_hull_meV_per_atom": 5, "cohesive_energy_eV_per_atom": 3.65, "band_gap_eV": 1.99, "gap_is_direct": false, "least_direct_gap_eV": 2.01, "density_g_per_cm3": 2.93, "volume_Å3_per_atom": 26.93, "magnetic_order": "none", "dimensions_of_bonding": 3, "is_polar": false, "nearest_neighbours_Å": {"Ti–Cl": 2.33, "Ti–Br": 2.53, "K–Br": 3.46}, "neighbours": {"K": "4 Br at 3.46 Å and 8 Cl at 3.52 Å [KBr₄Cl₈ cuboctahedron]", "Ti": "4 Cl at 2.33 Å and 2 Br at 2.53 Å [TiCl₄Br₂ octahedron]", "Br": "1 Ti at 2.53 Å and 4 K at 3.46 Å", "Cl": "1 Ti at 2.33 Å and 4 K at 3.52 Å"}, "lowest_mixture_of_other_formulas": [{"formula": "K2TiCl6", "space_group": "Fm-3m", "share_of_atoms": 0.667, "formation_energy_eV_per_atom": -2.151, "structure_is_from": "the Materials Project"}, {"formula": "K2TiBr6", "space_group": "P2_1/c", "share_of_atoms": 0.333, "formation_energy_eV_per_atom": -1.669, "structure_is_from": "Alexandria"}], "energy_above_that_mixture_meV_per_atom": 5}, "structure": {"cell": {"a": 6.918, "c": 10.13}, "sites": [["K", "4d", 0, 0.5, 0.25], ["Ti", "2a", 0, 0, 0], ["Br", "4e", 0, 0, 0.2493], ["Cl", "8h", 0.2384, 0.2384, 0]], "relaxed_in": "r²SCAN+rVV10", "before_relaxation": {"source": "a calculated one from the Alexandria database", "space_group": "I4/mmm", "cell": {"a": 7.164, "c": 10.425}, "sites": [["K", "4d", 0, 0.5, 0.25], ["Ti", "2a", 0, 0, 0], ["Br", "4e", 0, 0, 0.2448], ["Cl", "8h", 0.2317, 0.2317, 0]]}}, "notes_on_the_results": {"notes": ["No moments survive from a start with parallel spins.", "The band gap is indirect, from Γ to the zone-boundary point k = (0.5, 0.5, 0). The least direct gap lies at Γ. Here k is in the reciprocal axes of the conventional cell."], "on_the_method": {"known_error": "On compounds with a large volume per atom in our tests, it missed measured formation enthalpies by 0.06 eV per atom and volumes by 1.7% on average. Its competing phases and elements may have used any of our builds. Put on one zero, their energies agreed within 0.13 meV per atom in nine of ten, but about one magnetic run in fifty ended in another state."}}, "run_times": {"relaxation_and_ground_state": ["The learned potential PET-MAD, first guess at the structure, which DFT may not use (9 atoms): 11 s on 4 vCPUs (AMD EPYC).", "r²SCAN+rVV10 single point, 2 runs (9 atoms): 15 s (200 k-points) and 23 s (75 k-points, spin-polarised) on 4 vCPUs (Intel Xeon).", "r²SCAN+rVV10 relaxation (9 atoms, 75 k-points, 7 steps): 16 s on 4 vCPUs (Intel Xeon).", "r²SCAN+rVV10 single point with band energies, 2 runs (9 atoms, 75 k-points): 14 s (bands at 42 k-points) and 17 s (bands at 17 k-points) on 4 vCPUs (Intel Xeon).", "Together these used 6.4 vCPU-minutes."]}}